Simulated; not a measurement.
{"formula": "Sr2MnPt3Sn4", "space_group": "P-4m2", "property": "relaxed structure and formation energy", "method": {"name": "r²SCAN", "program": "our DFT code", "known_error": "On magnetic metals in our tests, it missed measured formation enthalpies by 0.08 eV per atom and volumes by 2% on average. Its competing phases and elements may have used any of our builds. Put on one zero, their energies agreed within 0.13 meV per atom in nine of ten, but about one magnetic run in fifty ended in another state."}, "notes": ["A learned potential took the relaxation's first steps, and DFT finished it. No distortion of lower symmetry was looked for, except any that an order of spins or orbitals brings, so the crystal may be unstable against one.", "The values with spin–orbit coupling rest on a further run, with no atom moved and the spins started along c. All the others leave it out. In our tests on six compounds, our DFT code and VASP differed by 0.01 eV per atom on average in the coupling's effect on the formation energy.", "The hull is built from a list of measured and predicted phases of these elements, in the same method. Most of those were relaxed by a learned potential and then loosely by DFT, which in a few left the potential's cell as it was.", "In our tests the cohesive energies of 22 transition metals missed by 0.4 eV per atom on average, and a compound carries its elements' errors in proportion.", "The states at the Fermi level are averaged over about 0.1 eV.", "A label such as Pt1 counts that element's sites, in the structure's order.", "Our list of phases has no other structure of this formula, so none was compared.", "r²SCAN puts grey tin, the reference for Sn, about 0.1 eV per atom too far below white tin, the metal (against the real difference in Mehl et al., arXiv:2010.07168). So a metal's formation energy can be about 0.1 eV too high for each Sn atom, as our fit to measured intermetallics also finds, with a wide scatter. That changes its energy above the hull only where elemental Sn is a competing phase.", "r²SCAN can give a metal moments that are too large, or that the real one lacks, and can choose the wrong order."], "caution": "Some of these results are doubtful; see the notes after them.", "values": {"formation_energy_eV_per_atom": -0.744, "energy_above_hull_meV_per_atom": 53, "cohesive_energy_eV_per_atom": 4.43, "band_gap_eV": 0.0, "states_at_fermi_level_per_eV_per_atom": 0.41, "unenhanced_sommerfeld_coefficient_mJ_per_K2_per_mol_of_atoms": 0.97, "density_g_per_cm3": 9.16, "volume_Å3_per_atom": 23.38, "magnetic_order": "ferromagnetic", "kind_of_order_is_decided_in_this_method": false, "net_moment_μB_per_formula_unit": 3.8, "formation_energy_with_spin_orbit_eV_per_atom": -0.726, "band_gap_with_spin_orbit_eV": 0.0, "states_at_fermi_level_with_spin_orbit_per_eV_per_atom": 0.43, "dimensions_of_bonding": 3, "is_polar": false, "nearest_neighbours_Å": {"Pt–Sn": 2.68, "Mn–Sn": 2.73, "Sr–Sn": 3.49}, "neighbours": {"Sr": "8 Sn (4 at 3.49 and 4 at 3.62 Å), 6 Pt (4 at 3.54 and 2 at 3.58 Å) and 2 Mn at 3.58 Å [1 more Sn at 4.22 Å]", "Mn": "4 Sn at 2.73 Å, 4 Pt at 3.25 Å and 4 Sr at 3.58 Å", "Pt1": "4 Sn at 2.73 Å, 4 Mn at 3.25 Å and 4 Sr at 3.58 Å", "Pt2": "5 Sn (1 at 2.68 and 4 at 2.69 Å) and 4 Sr at 3.54 Å", "Sn1 and Sn2": "4 Pt at 2.69 Å, 4 Sn at 3.25 Å and 4 Sr at 3.62 Å [distorted cuboctahedron]", "Sn3": "3 Pt (1 at 2.68 and 2 at 2.73 Å), 2 Mn at 2.73 Å and 4 Sr at 3.49 Å"}, "lowest_mixture_of_other_formulas": [{"formula": "SrPtSn2", "space_group": "Cmcm", "share_of_atoms": 0.8, "formation_energy_eV_per_atom": -0.806, "structure_is_by_analogy": true}, {"formula": "MnPt", "space_group": "P4/mmm", "share_of_atoms": 0.2, "formation_energy_eV_per_atom": -0.76, "structure_is_from": "the Materials Project"}], "energy_above_that_mixture_meV_per_atom": 53}, "structure": {"cell": {"a": 4.591, "c": 11.092}, "sites": [["Sr", "2g", 0, 0.5, 0.2479], ["Mn", "1a", 0, 0, 0], ["Pt", "1b", 0.5, 0.5, 0], ["Pt", "2g", 0, 0.5, 0.6259], ["Sn", "1c", 0.5, 0.5, 0.5], ["Sn", "1d", 0, 0, 0.5], ["Sn", "2g", 0, 0.5, 0.8673]], "relaxed_in": "r²SCAN", "before_relaxation": {"source": "a calculated one from the Alexandria database", "space_group": "P-4m2", "cell": {"a": 4.616, "c": 11.135}, "sites": [["Sr", "2g", 0, 0.5, 0.2457], ["Mn", "1a", 0, 0, 0], ["Pt", "1b", 0.5, 0.5, 0], ["Pt", "2g", 0, 0.5, 0.629], ["Sn", "1c", 0.5, 0.5, 0.5], ["Sn", "1d", 0, 0, 0.5], ["Sn", "2g", 0, 0.5, 0.871]]}}, "notes_on_the_results": {"notes": ["The formation energy is relative to fcc Sr (ferromagnetic in r²SCAN, unlike the real metal; the moments lower that metal by about 8 meV per Sr atom), antiferromagnetic δ-Mn (lower in r²SCAN than its usual form), fcc Pt and grey Sn.", "The magnetic order is undecided, since the lowest states are too close to rank with confidence."]}, "run_times": {"relaxation_and_ground_state": ["The learned potential PET-OMat, first guess at the structure, which DFT may not use (10 atoms): 11 s on 4 vCPUs (Intel Xeon).", "Our DFT code, r²SCAN single point, 6 runs (spin-polarised): from 18 s (10 atoms, 36 k-points) to 52 s (20 atoms, 64 k-points, light settings) on 4 vCPUs (AMD EPYC), summing to 3.5 min.", "Our DFT code, r²SCAN single point, 6 runs (spin-polarised): from 15 s (10 atoms, 384 k-points) to 69 s (40 atoms, 64 k-points, light settings) on 16 vCPUs (AMD EPYC), summing to 3.1 min.", "Our DFT code, r²SCAN relaxation (10 atoms, 192 k-points, spin-polarised, 5 steps): 17 s on 16 vCPUs (AMD EPYC).", "Our DFT code, r²SCAN single point (20 atoms, 256 k-points, spin-polarised): 3.5 min on 16 vCPUs (AMD EPYC).", "Our DFT code, r²SCAN single point with band energies (10 atoms, 512 k-points, bands at 111 k-points, spin-polarised): 46 s on 16 vCPUs (AMD EPYC).", "Our DFT code, r²SCAN single point with density of states (10 atoms, 147 k-points, 1,176-point k-mesh for the density of states, spin-polarised): 27 s on 16 vCPUs (AMD EPYC).", "Our DFT code, r²SCAN+SOC single point with density of states (10 atoms, 147 k-points, 1,176-point k-mesh for the density of states): 69 s on 16 vCPUs (AMD EPYC).", "Together these used 2.7 vCPU-hours."]}}